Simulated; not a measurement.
{"material": "amorphous SiO₂/largely crystalline HfO₂ with an oxide layer of In, at 3.6×10¹⁴ cations/cm²", "family": "thinner and thicker dipole layers between amorphous silica and largely crystalline hafnia", "design": {"dopant": "In", "codopant": null, "share": 50, "cations": 4}, "added_cations_1e14_per_cm2": {"In": 3.63}, "method": "Learned potentials made this structure. NEP89 quenched the two films, and PET-MAD relaxed them, and then, with every mass set to 25 u, melted the middle of the stack at 5000 K, held it at 3200 K for 4.5 ps, cooled it to 1400 K in 9 ps and then to 100 K, and relaxed it. r²SCAN at 500 eV (PAW, Γ point, dipole correction) then relaxed it for up to 12 steps, towards 0.12 eV/Å. Atoms tagged 0 stayed where the potentials put them, and those tagged 2 moved as one body. The undoped stacks' and crystalline oxides' values were calculated beforehand in the DFT code, with the same PAW files. A threshold shift is the vacuum step of a blank, which is the same stack with a layer of HfO₂, less this stack's. The blank's layer has as many cations as this one. What HSE06 adds to the blank is taken from a blank with eight. No cell was tested for whether bonds still join the silica to the hafnia.", "check_against_measurements": "At this dose the method failed its check. With La, Al and Y, mean shifts from the blank were 0.165 V off, where predicting no shift gives 0.166, though the three came out in the measured order. From the stack with no layer, which wasn't the check's zero, they were 0.05 V off. The measured values were interpolated or scaled from other doses, and the other elements and quantities are unchecked at this one. No measured shift was compared for In.", "limits": "There is no silicon channel, gate metal or fixed charge, and the layer was put at the interface by hand. The potentials have no explicit long-range electrostatics. PET-MAD's energies favour large dipoles more than r²SCAN's do, so it probably exaggerates differences between layers. The slab's free faces can set its gap. The melt's height is fixed by an assumed volume for each oxide, which the added thickness mostly repeats.", "note": "This is one small glass. Its step scatters from glass to glass by 0.6 to 1.2 V, depending on the layer, so only the mean of many is a prediction. A state's shares are as the DFT code divides it among the atoms, and another division would give other shares.", "zero_of_the_shifts": "The blank only adds HfO₂ to HfO₂, which should shift nothing, yet its vacuum step lies 0.21 ± 0.05 V from that of the stack with no layer, for an unknown cause. So the zero of these shifts is unsure by about that much, and those from the blank were mostly more negative than the measured ones. This layer's mean shift is negative from the blank and positive from the stack with no layer, so the calculation doesn't show which way it moves a threshold.", "threshold_shift_of_all_cells_V": {"mean": -0.152, "standard_error": 0.062, "cells": 127, "mean_from_the_stack_with_no_layer": 0.06}, "r2SCAN": {"vacuum_step_hafnia_less_silica_eV": -0.66, "slab_gap_eV": 3.199, "highest_filled_state_shares": {"O": 0.95, "Si": 0.0, "Hf": 0.05, "In": 0.0}, "lowest_empty_state_shares": {"O": 0.52, "Si": 0.03, "Hf": 0.07, "In": 0.38}, "threshold_shift_V": -0.728, "largest_force_left_eV_per_angstrom": 0.116, "dopants": {"In": {"effective_coordination_number": 4.62, "oxygen_bond_angstrom": 2.101, "share_of_its_oxygens_on_Si": 0.29, "share_of_its_oxygens_on_Hf": 0.76}}, "Si_O_Si_bridges": 44, "oxygens_on_one_Si": 8, "O_O_bonds": 0}, "structure_from_the_learned_potentials": {"cell_angstrom": [10.5, 10.5, 28.0], "elements": "O O Si O Si O O O O O Si Si O O O O O O O Si O O Si O O O O O Si O O O O Si O Si O Si O O Si O O O Si O O O Si O Si Si Si Si Si O O O O O O O O O Si Si Si Si O Si O Si O O O Hf O O O O O O O Hf Hf O O O O O Hf Hf O O O O O O Hf Hf O O Hf O Hf O O Hf Hf O Hf Hf O O Hf O Hf O O Hf O O O O O O Hf O Hf O O Hf O O O Hf O Hf Hf O O Hf Hf O O O O In In In In O O O", "tags": "1110110010000111110001001100101010111010100110110100000000110000011111112122121211122221112122111121111112211221122212222121222211221112112221121111111111", "positions_angstrom": [[4.502, 3.908, 10.954], [10.436, 4.214, 9.857], [2.528, 0.389, 9.573], [2.556, 7.418, 8.871], [1.333, 1.247, 12.056], [6.639, 9.022, 14.234], [2.048, 0.667, 8.044], [3.734, 3.728, 6.111], [1.722, 9.563, 9.881], [0.396, 8.59, 7.827], [4.088, 7.032, 8.521], [5.14, 9.681, 6.992], [4.251, 5.845, 7.434], [2.366, 1.177, 13.264], [4.4, 10.284, 14.891], [6.45, 3.482, 12.704], [0.342, 7.762, 10.491], [7.714, 6.482, 14.593], [7.866, 5.01, 7.722], [4.957, 4.532, 6.795], [5.914, 10.472, 8.194], [8.128, 0.043, 9.635], [1.022, 4.642, 8.684], [4.654, 8.32, 7.731], [6.369, 1.871, 10.61], [6.142, 8.969, 10.286], [7.579, 8.41, 8.022], [7.849, 2.363, 8.461], [9.947, 3.502, 11.288], [9.134, 9.117, 5.95], [0.509, 2.643, 12.174], [1.551, 3.405, 7.773], [7.004, 4.275, 10.124], [1.189, 8.236, 9.175], [5.342, 10.426, 12.394], [0.296, 8.666, 11.904], [3.917, 8.43, 11.659], [7.139, 3.821, 8.541], [3.092, 5.94, 11.94], [9.204, 5.132, 5.579], [3.629, 5.229, 10.572], [6.347, 9.361, 5.916], [3.873, 10.435, 6.319], [2.365, 4.942, 9.605], [4.874, 9.623, 11.083], [7.524, 7.031, 5.835], [3.635, 7.312, 14.15], [2.008, 1.51, 10.582], [2.306, 0.413, 6.461], [4.05, 0.036, 10.022], [7.704, 5.474, 6.173], [7.001, 9.549, 9.017], [0.225, 5.644, 5.966], [2.143, 3.384, 6.231], [7.676, 8.526, 6.397], [5.615, 3.677, 8.012], [6.231, 4.824, 5.767], [2.024, 1.841, 5.727], [4.638, 6.336, 9.877], [8.938, 2.29, 10.862], [0.423, 7.21, 5.51], [0.58, 5.734, 7.56], [1.295, 9.807, 5.795], [1.266, 4.502, 5.402], [0.193, 8.676, 6.235], [3.12, 7.413, 12.599], [6.042, 3.397, 11.131], [7.842, 1.612, 9.914], [9.372, 8.288, 12.482], [5.723, 10.383, 13.975], [6.697, 1.194, 14.182], [6.308, 2.793, 14.188], [9.169, 6.803, 20.764], [2.584, 1.061, 16.656], [7.419, 9.556, 22.537], [5.672, 8.267, 22.157], [7.771, 8.321, 18.34], [2.174, 4.283, 20.574], [3.887, 0.976, 18.906], [3.923, 1.873, 22.596], [0.14, 2.712, 17.587], [2.366, 3.694, 18.12], [5.237, 3.563, 17.81], [9.176, 3.024, 22.162], [0.421, 0.439, 21.063], [5.677, 4.275, 20.577], [0.425, 1.873, 22.591], [7.492, 3.536, 15.126], [0.428, 0.485, 18.968], [7.491, 0.484, 19.036], [9.17, 8.268, 22.156], [9.192, 9.87, 18.406], [3.917, 9.557, 22.532], [7.421, 7.115, 22.584], [2.345, 8.696, 16.645], [0.299, 5.879, 14.994], [4.016, 6.177, 18.749], [9.101, 0.313, 16.645], [7.421, 5.684, 21.057], [5.912, 1.72, 18.501], [0.135, 8.314, 18.362], [1.557, 7.967, 12.894], [4.012, 10.01, 16.948], [7.618, 2.792, 17.763], [1.936, 1.771, 18.42], [3.918, 7.117, 22.583], [3.921, 4.312, 22.529], [0.729, 4.539, 16.8], [9.061, 2.232, 16.492], [0.417, 9.558, 22.528], [3.92, 5.686, 21.057], [9.133, 4.927, 14.339], [7.094, 5.876, 18.757], [7.425, 1.871, 22.598], [3.922, 0.439, 21.069], [0.423, 4.314, 22.525], [1.492, 7.551, 15.18], [5.675, 9.526, 20.579], [2.172, 6.805, 20.759], [5.676, 3.021, 22.164], [2.174, 1.553, 20.775], [5.684, 0.587, 17.016], [5.671, 6.799, 20.767], [3.871, 8.739, 18.698], [2.169, 9.529, 20.574], [9.174, 4.278, 20.574], [2.174, 3.025, 22.16], [5.674, 1.55, 20.782], [3.758, 4.788, 17.16], [9.348, 4.542, 12.398], [9.172, 1.554, 20.778], [7.423, 0.436, 21.07], [0.515, 5.746, 18.771], [8.997, 5.112, 16.849], [5.365, 8.256, 16.777], [2.17, 8.269, 22.153], [2.439, 4.022, 15.672], [5.678, 7.758, 18.67], [0.42, 5.688, 21.052], [7.426, 4.312, 22.532], [9.165, 9.528, 20.577], [6.972, 4.615, 17.168], [2.098, 7.611, 18.421], [0.422, 7.118, 22.579], [5.445, 5.55, 16.18], [10.38, 8.567, 15.304], [0.514, 10.296, 12.018], [8.633, 8.384, 14.337], [9.175, 6.698, 18.39], [5.674, 7.241, 14.991], [2.991, 2.154, 14.884], [10.129, 3.366, 15.183], [4.862, 2.987, 14.798], [2.128, 6.256, 16.828]]}, "structure_after_r2SCAN": {"cell_angstrom": [10.5, 10.5, 28.0], "elements": "O O Si O Si O O O O O Si Si O O O O O O O Si O O Si O O O O O Si O O O O Si O Si O Si O O Si O O O Si O O O Si O Si Si Si Si Si O O O O O O O O O Si Si Si Si O Si O Si O O O Hf O O O O O O O Hf Hf O O O O O Hf Hf O O O O O O Hf Hf O O Hf O Hf O O Hf Hf O Hf Hf O O Hf O Hf O O Hf O O O O O O Hf O Hf O O Hf O O O Hf O Hf Hf O O Hf Hf O O O O In In In In O O O", "tags": "1110110010000111110001001100101010111010100110110100000000110000011111112122121211122221112122111121111112211221122212222121222211221112112221121111111111", "positions_angstrom": [[4.454, 3.916, 10.912], [10.406, 4.209, 9.806], [2.504, 0.392, 9.564], [2.556, 7.418, 8.871], [1.221, 1.258, 11.972], [6.562, 9.129, 14.101], [2.048, 0.667, 8.044], [3.734, 3.728, 6.111], [1.73, 9.55, 9.901], [0.396, 8.59, 7.827], [4.088, 7.032, 8.521], [5.14, 9.681, 6.992], [4.251, 5.845, 7.434], [2.236, 1.081, 13.177], [4.281, 10.346, 14.702], [6.412, 3.562, 12.615], [0.269, 7.769, 10.424], [7.644, 6.612, 14.437], [7.866, 5.01, 7.722], [4.957, 4.532, 6.795], [5.914, 10.472, 8.194], [8.114, 0.046, 9.645], [1.022, 4.642, 8.684], [4.654, 8.32, 7.731], [6.334, 1.898, 10.558], [6.12, 8.966, 10.261], [7.579, 8.41, 8.022], [7.849, 2.363, 8.461], [9.905, 3.536, 11.244], [9.134, 9.117, 5.95], [0.479, 2.696, 12.126], [1.551, 3.405, 7.773], [6.982, 4.307, 10.098], [1.189, 8.236, 9.175], [5.292, 10.522, 12.277], [0.194, 8.712, 11.807], [3.896, 8.462, 11.574], [7.139, 3.821, 8.541], [3.032, 5.989, 11.89], [9.204, 5.132, 5.579], [3.602, 5.251, 10.559], [6.347, 9.361, 5.916], [3.873, 10.435, 6.319], [2.347, 4.951, 9.596], [4.846, 9.657, 11.013], [7.524, 7.031, 5.835], [3.537, 7.399, 14.051], [1.948, 1.526, 10.528], [2.306, 0.413, 6.461], [4.036, 0.067, 9.945], [7.704, 5.474, 6.173], [7.001, 9.549, 9.017], [0.225, 5.644, 5.966], [2.143, 3.384, 6.231], [7.676, 8.526, 6.397], [5.615, 3.677, 8.012], [6.231, 4.824, 5.767], [2.024, 1.841, 5.727], [4.637, 6.336, 9.872], [8.902, 2.305, 10.859], [0.423, 7.21, 5.51], [0.58, 5.734, 7.56], [1.295, 9.807, 5.795], [1.266, 4.502, 5.402], [0.193, 8.676, 6.235], [3.049, 7.482, 12.504], [6.0, 3.423, 11.066], [7.822, 1.615, 9.912], [9.287, 8.317, 12.401], [5.638, 10.473, 13.861], [6.605, 1.284, 14.068], [6.201, 2.867, 14.074], [9.049, 6.692, 20.441], [2.442, 1.106, 16.416], [7.3, 9.445, 22.215], [5.552, 8.156, 21.835], [7.672, 8.298, 17.982], [2.054, 4.172, 20.252], [3.77, 0.944, 18.61], [3.803, 1.762, 22.274], [0.037, 2.743, 17.373], [2.3, 3.703, 17.789], [5.125, 3.579, 17.515], [9.056, 2.913, 21.839], [0.301, 0.328, 20.741], [5.557, 4.164, 20.255], [0.305, 1.762, 22.268], [7.376, 3.618, 14.987], [0.304, 0.455, 18.65], [7.378, 0.433, 18.719], [9.05, 8.157, 21.834], [9.084, 9.86, 18.066], [3.797, 9.446, 22.209], [7.301, 7.004, 22.262], [2.251, 8.764, 16.479], [0.176, 5.995, 14.834], [3.908, 6.171, 18.465], [8.969, 0.357, 16.336], [7.301, 5.573, 20.735], [5.82, 1.757, 18.239], [0.035, 8.278, 18.094], [1.494, 8.054, 12.756], [3.896, 10.076, 16.754], [7.525, 2.812, 17.563], [1.805, 1.812, 18.168], [3.798, 7.006, 22.261], [3.801, 4.202, 22.207], [0.641, 4.575, 16.567], [8.964, 2.287, 16.272], [0.297, 9.447, 22.206], [3.8, 5.575, 20.735], [9.027, 5.046, 14.205], [7.001, 5.874, 18.517], [7.305, 1.76, 22.276], [3.802, 0.328, 20.747], [0.303, 4.203, 22.203], [1.418, 7.636, 15.022], [5.555, 9.415, 20.257], [2.052, 6.695, 20.437], [5.556, 2.91, 21.842], [2.054, 1.442, 20.453], [5.58, 0.662, 16.744], [5.551, 6.688, 20.445], [3.787, 8.749, 18.493], [2.049, 9.418, 20.251], [9.054, 4.167, 20.252], [2.054, 2.914, 21.837], [5.554, 1.439, 20.46], [3.661, 4.829, 16.827], [9.287, 4.614, 12.278], [9.052, 1.443, 20.455], [7.303, 0.325, 20.748], [0.389, 5.687, 18.49], [8.88, 5.118, 16.599], [5.243, 8.336, 16.559], [2.05, 8.158, 21.831], [2.316, 4.124, 15.352], [5.571, 7.763, 18.424], [0.3, 5.577, 20.73], [7.306, 4.201, 22.21], [9.045, 9.418, 20.255], [6.847, 4.623, 16.944], [2.028, 7.638, 18.226], [0.302, 7.007, 22.257], [5.375, 5.623, 15.946], [10.339, 8.702, 15.127], [0.341, 10.352, 11.882], [8.554, 8.54, 14.252], [9.076, 6.697, 18.108], [5.606, 7.333, 14.798], [2.855, 2.228, 14.676], [10.017, 3.439, 14.973], [4.735, 3.071, 14.632], [2.039, 6.305, 16.61]]}, "run_times": ["melt and quench of 2 cells with the learned potential PET-MAD, 64 runs (154 atoms): 1,990 to 5,156 s each on 4 vCPUs (AMD EPYC, Intel Xeon).", "r²SCAN relaxation, 127 runs (154 atoms): 94 to 569 s each on 16 vCPUs (AMD EPYC, Intel Xeon).", "HSE06 single point, 4 runs (154 atoms): 332 to 412 s each on 16 vCPUs (AMD EPYC)."]}